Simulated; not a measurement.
{"formula": "SrCuSb", "space_group": "P6_3/mmc", "property": "band gap under pressure", "method": {"name": "r²SCAN+rVV10, from cells of slightly less and more volume with the shape and atoms relaxed, at 0 K", "program": "dft", "known_error": "In our tests of r²SCAN on nine mostly stiff crystals without moments, the gap's dE/d ln V was on average 1.0 eV from the measured one and its dE/dP 7 meV per GPa, though a soft crystal's error per GPa can be many times that."}, "caution": "Some of these results are doubtful; see the notes after them.", "values": {"gap_slope_with_pressure_meV_per_GPa": -0.4, "gap_slope_with_log_volume_eV": 0.02, "least_direct_gap_slope_with_log_volume_eV": -0.66, "hydrostatic_bulk_modulus_GPa": 53.1}, "structure": {"cell": {"a": 4.494, "c": 8.806}, "sites": [["Sr", "2a", 0, 0, 0], ["Cu", "2c", "1/3", "2/3", 0.25], ["Sb", "2d", "1/3", "2/3", 0.75]], "relaxed_in": "r²SCAN+rVV10", "starting_structure": "a calculated one from the Materials Project"}, "ground_state": {"method": "r²SCAN+rVV10", "program": "dft", "energy_above_hull_meV_per_atom": 0, "band_gap_eV": 0.05, "band_gap_with_spin_orbit_eV": 0.0, "magnetic_order": "none"}, "notes_on_the_results": {"notes": ["With 1% less and more volume (steps of 0.01 in ln V), and the shape and atoms relaxed, the pressure changes by +0.54 and −0.52 GPa, which is a bulk modulus of 53.1 GPa. Each 1% of volume changes a by 0.23% and c by 0.55%.", "The r²SCAN+rVV10 gap changes by 0 meV when squeezed and by 0 meV when stretched, so dE/d ln V is 0.02 eV and dE/dP is −0.4 meV per GPa.", "The least direct gap changes by +5 meV when squeezed and by −8 meV when stretched, so its dE/d ln V is −0.66 eV and its dE/dP is 12.4 meV per GPa.", "A slope of under 1 eV in the volume is within the method's error, so even its sign is unsure.", "Spin–orbit coupling closes the gap in r²SCAN+rVV10, so these values, which leave it out, may be far off.", "The remaining notes are on the crystal's structure and ground state.", "In r²SCAN+rVV10, a gap as narrow as this crystal's is often half the real one, or less."]}, "run_times": {"this_property": ["r²SCAN+rVV10 relaxation in a fixed cell, 5 runs (6 atoms, 405 k-points, 1 step): 4 to 7 s each on 16 vCPUs (AMD EPYC), summing to 26 s.", "r²SCAN+rVV10 single point with band energies, 3 runs (6 atoms, 196 k-points, bands at 78 k-points): 11 to 13 s each on 4 vCPUs (AMD EPYC), summing to 37 s.", "Together these used 9.4 vCPU-minutes."]}}